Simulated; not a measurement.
{"layers_of": "N(CH3)3", "formula": "C3H9N", "series": "Only the coverage changes.", "face": "NiAl(100)", "about": "Part of a network of reactions for the thermal atomic layer deposition of NiAl on itself. The slab was cut from the crystal at rev-vdW-DF2's lattice (a = 2.881 Å), and is 8.6 Å thick, with its lowest 57% of atoms held and Al outermost. In rev-vdW-DF2 its surface energy is 26% above that of the lowest face that was tried, (110), at chemical potentials midway between those of the film's equilibria with its two neighbouring solids. In rev-vdW-DF2's tests of this slab with Cl, CO and an adatom, a finer k-mesh than the energies' moved an energy of adsorption by up to 0.02 eV (1.4%), a wider cell (where the site was the same) by 0.007 eV (0.4%), and more held layers by 0.03 eV (1.9%), where the percentages are of those energies' mean size.", "method": "Plane-wave PAW DFT in our DFT code. rev-vdW-DF2 made the structures and vibrations, from starts that learned potentials proposed, and r²SCAN+rVV10, optB88-vdW and RPBE are single points on those structures. optB88-vdW is close kin to rev-vdW-DF2, so their agreement shows little. RPBE has no dispersion, so it binds large fragments too weakly, to the slab and to each other. A star marks what is adsorbed. Energies are electronic, with no zero-point energy unless they say so. PET-MAD ran with D3 dispersion. The slab is Al48Ni36, with its lowest 48 atoms held, in a cell of 1.00 nm² by 25 Å, with a dipole correction. Its k-mesh is 2×2 shifted for structures and 3×3 shifted for energies, which are extrapolated from a Gaussian smearing of 0.2 eV. Each energy had a search for lower electronic states. rev-vdW-DF2's also tested for a magnet, and the other methods have spin only where it found one. Each layer is the lowest that was found with every copy whole and touching the slab, and with no atom of the slab over about 1.8 Å from its site. It has to repeat with the cell, so an order that doesn't fit is missed. Copies may not come within bonding distance, of about 1.25 single bonds, except by metal, Si or B atoms, or as bare P. Nothing here tests a layer against breaking up, or against a compound of the film.", "known_errors": ["Against 9 binding energies of H, O and small molecules on Ru, Rh and Ir, derived from measurements, the mean absolute error was 0.33 eV (29% of the mean size) in rev-vdW-DF2, 0.49 (43%) in r²SCAN+rVV10, 0.33 (29%) in optB88-vdW and 0.29 (25%) in RPBE. In rev-vdW-DF2, all of them were too strong. RPBE's error is mostly that of NH₃ and two alkanes, which it binds too weakly or not at all. In rev-vdW-DF2, 7 differences between them of over 0.2 eV (0.61 on average) were 25% off, and 100% had the right sign. So rev-vdW-DF2 missed our pass mark (0.2 eV and 25%, with differences under 50% off and 85% right in sign). Trends between faces are barely tested. No measured case had a halogen, a precursor or a large ligand, or was on Mo or a compound.", "Against the 7 densest layers seen in vacuum on Ru and Rh, the mean absolute error was 0.10 of a layer (17% of the mean size) in rev-vdW-DF2, 0.14 (23%) in r²SCAN+rVV10, 0.10 (17%) in optB88-vdW and 0.08 (14%) in RPBE. Ours end where one more molecule binds by under 30 kT, partly at assumed temperatures, and Cl's and Br's were 56% and 31% too dense in rev-vdW-DF2, though slow sticking may limit the measured ones. Against 2 measured falls of binding with coverage on Ru, the mean absolute error was 0.18 eV (41% of the mean size) in rev-vdW-DF2, 0.15 (34%) in r²SCAN+rVV10, 0.18 (40%) in optB88-vdW and 0.07 (16%) in RPBE. So rev-vdW-DF2 met our pass mark (20% in the layers, and 0.2 eV and 50% in the falls). No measured case was of a large ligand, or on Mo or a compound.", "For 42 random fragments and faces, a search twice as long from another seed differed by 0.010 eV a copy on average over 216 counts (4% of their mean change with coverage), and 0.24 at worst, where no atom of the slab had moved by over 0.8 Å. Where one had, it was 0.037 eV a copy on average over 69 counts (11% of their mean change with coverage), and 0.23 at worst.", "In 54 random cases with no spin in the narrower cells, VASP's r²SCAN+rVV10 gave the changes in a copy's mean energy with coverage within 0.011 eV of this program's on average (2.4% of their mean size), and 0.05 eV at worst."], "search": "At each count the learned potential PET-MAD began 64 to 96 relaxations, of ordered and random arrangements and of changes to the lowest. Another learned potential also ranked the lowest, with short anneals. DFT relaxed up to 4 of each count, and a lower one may exist.", "reaction": "N(CH3)3(g) → N(CH3)3*", "how_to_read": "A further copy's energy is the mean for those added since the row before. Structures have z from the clean slab's highest atom, and leave out H. Distances between copies leave out H.", "clean_face_in_rev-vdW-DF2": {"sides_Å": [[10.39, 0.0], [-3.99, 9.59]], "repeats_of_its_smallest_cell": 12, "work_function_eV": 4.22, "highest_atoms_Å": "Ni 2.40 8.79 -1.36; Ni 4.79 7.19 -1.37; Ni 7.19 5.59 -1.36; Ni -1.60 7.99 -1.37; Ni 0.80 6.39 -1.37; Ni 3.20 4.79 -1.37; Ni 5.59 3.20 -1.37; Ni 7.99 1.60 -1.36; Ni -0.80 4.00 -1.36; Ni 1.60 2.40 -1.36; Ni 3.99 0.80 -1.37; Ni 0.00 0.00 -1.37; Al 2.80 6.79 0.00; Al 5.19 5.19 0.00; Al 7.59 3.59 0.00; Al -1.20 5.99 0.00; Al 1.20 4.40 0.00; Al 3.60 2.80 0.00; Al 5.99 1.20 0.00; Al 4.39 9.19 0.00; Al -0.40 2.00 0.00; Al 2.00 0.40 0.00; Al 0.40 8.39 0.00; Al 6.79 7.59 0.00"}, "layers": [{"copies": 1, "per_nm²": 1.0, "each_further_copy_eV": {"rev-vdW-DF2": -1.19, "r²SCAN+rVV10": -1.28, "optB88-vdW": -1.25, "RPBE": -0.35, "range": "0.93 eV, 91% of their mean size (0.09 eV without RPBE)", "signs": "agree"}, "in_rev-vdW-DF2": {"copies_by_their_bonds": {"N to 1 Al": 1}, "bonds_to_the_slab_Å": {"N–Al": "2.19"}, "mean_bader_charge_e": -0.17, "work_function_eV": 3.15, "largest_move_of_a_slab_atom_Å": 0.21, "structure_Å": "C -0.80 7.69 2.94; N 0.40 8.38 2.39; C 1.60 7.68 2.91; C 0.41 9.77 2.94"}}, {"copies": 2, "per_nm²": 2.0, "each_further_copy_eV": {"rev-vdW-DF2": -0.93, "r²SCAN+rVV10": -1.03, "optB88-vdW": -1.0, "RPBE": 0.15, "range": "1.18 eV, 152% of their mean size (0.10 eV without RPBE)", "signs": "differ, but only by RPBE's"}, "mean_of_all_copies_eV": {"rev-vdW-DF2": -1.06, "r²SCAN+rVV10": -1.16, "optB88-vdW": -1.12, "RPBE": -0.1}, "in_rev-vdW-DF2": {"copies_by_their_bonds": {"N to 1 Al": 2}, "bonds_to_the_slab_Å": {"N–Al": "2.24"}, "to_the_nearest_other_copy_Å": "3.26", "mean_bader_charge_e": -0.2, "work_function_eV": 2.48, "largest_move_of_a_slab_atom_Å": 0.15, "structure_Å": "C 3.84 6.10 2.92; N 2.69 6.86 2.38; C 2.78 8.25 2.91; C 1.45 6.25 2.91; C 6.55 4.29 2.92; N 7.70 3.52 2.38; C 7.61 2.14 2.91; C 8.94 4.13 2.91"}}, {"copies": 3, "per_nm²": 3.0, "each_further_copy_eV": {"rev-vdW-DF2": -0.7, "r²SCAN+rVV10": -0.75, "optB88-vdW": -0.8, "RPBE": 0.4, "range": "1.20 eV, 181% of their mean size (0.10 eV without RPBE)", "signs": "differ, but only by RPBE's"}, "mean_of_all_copies_eV": {"rev-vdW-DF2": -0.94, "r²SCAN+rVV10": -1.02, "optB88-vdW": -1.01, "RPBE": 0.07}, "in_rev-vdW-DF2": {"copies_by_their_bonds": {"N to 1 Al": 3}, "bonds_to_the_slab_Å": {"N–Al": "2.29 to 2.33"}, "to_the_nearest_other_copy_Å": "3.22 to 3.74", "mean_bader_charge_e": -0.22, "work_function_eV": 2.02, "largest_move_of_a_slab_atom_Å": 0.13, "structure_Å": "C 3.90 6.15 2.94; N 2.71 6.85 2.40; C 2.72 8.23 2.93; C 1.51 6.16 2.91; C 7.62 2.16 2.90; N 7.68 3.55 2.39; C 8.90 4.19 2.91; C 6.51 4.27 2.93; C 0.67 0.68 2.97; N 2.02 0.40 2.44; C 2.45 -0.91 2.97; C 2.94 1.43 2.95"}}], "denser_layers": "With 4 copies PET-MAD's relaxations left no such layer: a copy rose out of contact with the slab (26 starts); two copies came within bonding distance (6 starts). DFT didn't try that count. So the last row is where the search ended, and a real layer may saturate before or after it.", "whether_the_methods_agree_on_further_copies": {"margin_eV": 0.05, "on_each_member's_sign": {"agree": 1, "disagree": 2}, "on_each_pair's_order": {"agree": 3, "disagree": 0}}, "run_times": ["a search for a fragment's layers with the learned potential PET-MAD (136 atoms): 645 s on 16 vCPUs (Intel Xeon).", "anneals by molecular dynamics, and relaxations with a learned potential, and not DFT, 3 runs (97 to 123 atoms): 95 to 136 s each on one shared H100.", "relaxations with a learned potential, and not DFT, 3 runs (97 to 123 atoms): 1 to 2 s each on one shared H100.", "rev-vdW-DF2 relaxation of a slab in our DFT code, 11 runs (84 to 123 atoms): 53 to 361 s each on 16 vCPUs (AMD EPYC, Intel Xeon).", "rev-vdW-DF2 single point on a slab in our DFT code, with a search for lower electronic states, 5 runs (84 to 123 atoms): 25 to 807 s each on 16 vCPUs (AMD EPYC, Intel Xeon).", "r²SCAN+rVV10 single point on a slab in our DFT code, with a search for lower electronic states, 4 runs (84 to 123 atoms): 145 to 220 s each on 16 vCPUs (AMD EPYC, Intel Xeon).", "optB88-vdW single point on a slab in our DFT code, with a search for lower electronic states, 4 runs (84 to 123 atoms): 37 to 125 s each on 16 vCPUs (AMD EPYC, Intel Xeon).", "RPBE single point on a slab in our DFT code, with a search for lower electronic states, 4 runs (84 to 123 atoms): 30 to 69 s each on 16 vCPUs (AMD EPYC, Intel Xeon)."]}